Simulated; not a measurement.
{"subject": "Diffusion of one Na adatom on Rh(100)", "series": ["Adatoms on Rh(100), in which the adatom changes", "Na adatoms on metals' fcc (100) faces, in which the substrate's metal changes"], "substrate": "The cell has Rh₈₀ and one adatom, in 10.71 × 10.71 Å at 90°, and is 23.1 Å high. It was cut from the fcc crystal (a = 3.788 Å in r²SCAN+rVV10), with close-packed rows along x, and its lowest 32 atoms are held. The clean slab was relaxed in each semilocal method, also from one random shake, which found nothing lower by over 0.02 eV. No other reconstruction was tried, whatever the real face does.", "method": {"r²SCAN+rVV10": "Plane-wave PAW in the DFT code, with a cutoff of 450 eV (the middle of a smooth one), 3 × 3 k-points centred on Γ, Gaussian smearing of 0.15 eV extrapolated to zero, and a dipole correction. Sites and saddles were run without spin, unless a test of each found a lower magnetic state. Each site and saddle is converged to 0.03 eV/Å on DFT's own forces, and each saddle's DFT curvature along its path is negative or nearly zero, unless a doubt says otherwise. Forces had an SCF tolerance of 1e-6 eV an atom, which is looser than the default. Each energy had the default, and the program's search for lower electronic states.", "PBEsol": "Converged in the same way at its own lattice constant (-0.2%), with a cutoff of 420 eV. Its points began at r²SCAN+rVV10's, and it had no search of its own for other sites or paths.", "RPBE": "Converged in the same way at its own lattice constant (+1.7%), with a cutoff of 420 eV. Its points began at r²SCAN+rVV10's, and it had no search of its own for other sites or paths.", "search": "The learned potential PET-MAD-S v1.6.0, corrected to this case's 9 r²SCAN+rVV10 points, proposed the structures. From 5 unlike places it found 1 site and traced 1 path between sites, and 2 exchanges with one surface atom, of which DFT followed the lowest if it came within about 0.6 eV of the hops. Every energy here is DFT's, but which sites a saddle joins, and the stability of each point in other directions, rest on that corrected potential. An exchange that DFT didn't follow can still end far below the adatom's lowest site.", "left_out": "The energies have no zero-point or thermal part, and no spin–orbit coupling. The cell is neutral, and the surface has no defects but those named."}, "known_errors": ["Against 87 measured barriers on flat faces, mostly of metals, r²SCAN+rVV10's median error is 26% (0.08 eV), more often too high than too low, which misses our mark of 20%. Between cases that share an adatom or a substrate and differ by over 0.1 eV, it has the right order in 169 of 186 pairs, with a mean error of 47% of the mean difference. The measurements have errors too, and those of different laboratories sometimes differ severalfold. On the 67 that all three have, the median errors are 25% in r²SCAN+rVV10, 26% in PBEsol and 19% in RPBE.", "Against 26 measured adsorption energies of metal atoms, nearly all on metals, r²SCAN+rVV10's median error is 26% (0.53 eV; always guessing the measured median gives 15%), and it binds too strongly in 21. That misses our mark of 10%.", "A harder search from other starts, begun on another potential, was made for 24 random cases of this sort. It changed none of 31 barriers by over 0.03 eV, and 2 more had a value in only one of the searches. Rearranged structures are only met by chance, and it met one over 0.1 eV below the usual search's lowest in 1 of those cases. In one its lowest site was 1.6 eV (20%) higher.", "In 15 random cases on flat metals, two more layers with a finer k-mesh and more vacuum changed barriers by a mean of 0.01 eV (2% of their mean size) and at most 0.03 eV, and adsorption energies by a mean of 0.04 eV (1% or less of their mean size) and at most 0.14 eV. In 1 case the larger cell gave no barrier. In one more the two cells' lowest sites were unlike structures, 2.8 eV apart.", "In 11 random cases on flat metals, a wider cell changed barriers by a mean of 0.01 eV (3% of their mean size) and at most 0.07 eV, and adsorption energies by a mean of 0.04 eV (1% of their mean size) and at most 0.11 eV. In one more the two cells' lowest sites were unlike structures, 1.1 eV apart."], "meanings": "An adsorption energy is from the clean slab and the free atom, and is negative where the atom binds. A barrier for hopping is the highest saddle on the lowest route that was found from the adatom's lowest site to a copy of it, less that site's energy. A structure counts as rearranged, and not as a site, if an atom of the slab has left its place, or if the adatom lies over 2 Å below where it would touch the slab from above (by covalent radii).", "doubts": ["Some of these results are doubtful; see the notes after them."], "energies_eV": {"barrier for hopping, in the easiest direction": {"r²SCAN+rVV10": 0.113, "PBEsol": 0.117, "RPBE": 0.114}, "adsorption energy": {"r²SCAN+rVV10": -2.763, "PBEsol": -2.684, "RPBE": -2.252}}, "agreement_between_methods": ["The barrier for hopping spans 0.004 eV among these 3 methods, or 3% of their mean size.", "The adsorption energy spans 0.511 eV among these 3 methods, or 20% of their mean size.", "They agree on the sign of each energy that more than one of them gives."], "rates_per_second": {"about": "At 25, 100, 250 and 400 °C, for crossing one copy of that saddle from the site that its barrier counts from, by transition-state theory with no tunnelling or recrossing. Every method takes r²SCAN+rVV10's prefactors, which treat the adatom alone, on a held slab, as a quantum harmonic oscillator. The prefactors haven't been checked against measurements, and an error of 0.1 eV in a barrier changes a rate 49-fold at 25 °C and 5.6-fold at 400 °C.", "hopping, in the easiest direction": {"prefactor": "2.0e12, 2.0e12, 2.0e12, 2.0e12 (from vibrations of 2.1, 2.2 and 5.2 THz at the site, and 2.1 and 5.6 THz across the saddle)", "note": "The barrier is under 3 kT from 250 °C in r²SCAN+rVV10, PBEsol and RPBE. The motion is then no longer by separate hops, and the rate is only a scale.", "r²SCAN+rVV10": "2.5e10, 6.1e10, 1.7e11, 2.9e11", "PBEsol": "2.1e10, 5.3e10, 1.5e11, 2.7e11", "RPBE": "2.4e10, 5.9e10, 1.6e11, 2.8e11", "fastest_over_slowest": "1.2, 1.1, 1.1, 1.1"}}, "routes_in_r²SCAN+rVV10": {"barrier for hopping, in the easiest direction": "Routes of this height span the whole plane. On the corrected potential one of them has 1 move, of 2.7 Å, and advances by (-2.7, 0.0) Å."}, "sites_and_saddles_in_r²SCAN+rVV10": {"lowest site": {"place": "a fourfold hollow", "nearest_neighbours_A": "4 Rh at 3.04", "height_over_the_clean_slab's_outermost_atom_A": 2.37, "most_displaced_atom_of_the_slab": "Rh, by 0.01 Å", "adatom's_Bader_charge_e": 0.84, "adatom's_Hirshfeld_moment_muB": 0.0, "change_in_the_work_function_eV": -1.12, "atoms_around_the_adatom_A": "Na 0.00 0.00 0.00; Rh 1.34 -1.34 -2.38; Rh -1.34 -1.34 -2.38; Rh 1.34 1.34 -2.38; Rh -1.34 1.34 -2.38; Rh 0.00 0.00 -4.18"}, "saddle of the hop": {"energy_over_the_lowest_site_eV": 0.113, "place": "a bridge", "nearest_neighbours_A": "1 Rh at 2.85, 1 Rh at 2.87", "height_over_the_clean_slab's_outermost_atom_A": 2.49, "most_displaced_atom_of_the_slab": "Rh, by 0.03 Å", "adatom's_Bader_charge_e": 0.85, "adatom's_Hirshfeld_moment_muB": 0.0, "change_in_the_work_function_eV": -1.25, "adatom's_rough_share_of_the_motion_along_the_path": 1.0, "atoms_around_the_adatom_A": "Na 0.00 0.00 0.00; Rh 0.00 -1.33 -2.53; Rh 0.00 1.36 -2.53; Rh 2.67 -1.32 -2.48; Rh -2.67 -1.32 -2.48; Rh 2.67 1.35 -2.48; Rh -2.67 1.35 -2.48"}}, "clean_surface": {"work_function_eV": {"r²SCAN+rVV10": 5.21, "PBEsol": 5.24, "RPBE": 4.9}, "top_layer's_d_band_centre_from_the_Fermi_level_eV": {"r²SCAN+rVV10": {"Rh": -1.83}}}, "free_atom": {"moment_muB": {"r²SCAN+rVV10": 1.0, "PBEsol": 1.0, "RPBE": 1.0}}, "notes_on_the_results": {"doubts": ["For the lowest site, saddle of the hop and clean slab, the program warned in r²SCAN+rVV10 that it couldn't rule out a lower magnetic state."]}, "run_times": ["r²SCAN+rVV10 relaxation of a bulk metal in the DFT code (1 atoms): 9 s on 8 vCPUs (AMD EPYC).", "r²SCAN+rVV10 relaxation of a clean slab (80 atoms): 1,579 s on 16 vCPUs (AMD EPYC).", "search for sites and paths on the learned potential PET-MAD-S v1.6.0 (81 atoms): 133 s on 8 vCPUs (Intel Xeon).", "r²SCAN+rVV10 single points that steer the search in the DFT code, 2 runs (81 atoms): 11 to 16 s each on one H100.", "search for sites and paths on the learned potential PET-MAD-S v1.6.0, corrected to the DFT points so far, 2 runs (81 atoms): 274 to 360 s each on 8 vCPUs (AMD EPYC, Intel Xeon).", "r²SCAN+rVV10 points that settle a minimum, and its search for lower states, in the DFT code (81 atoms): 130 s on one H100.", "r²SCAN+rVV10 points that settle a saddle, and its search for lower states, in the DFT code (81 atoms): 131 s on one H100.", "r²SCAN+rVV10 single point of a clean slab, with the search for lower states, in the DFT code (80 atoms): 1,683 s on 16 vCPUs (AMD EPYC).", "r²SCAN+rVV10 states of a free atom in the DFT code (1 atoms): 26 s on 8 vCPUs (AMD EPYC).", "r²SCAN+rVV10 single points for the adatom's vibrations in the DFT code, 2 runs (81 atoms): 21 to 23 s each on one H100.", "PBEsol relaxation of a bulk metal in the DFT code (1 atoms): 8 s on 8 vCPUs (AMD EPYC).", "PBEsol relaxation of a clean slab, 2 runs (80 atoms): 23 to 301 s each on 16 vCPUs (AMD EPYC).", "PBEsol single point of a clean slab, with the search for lower states, in the DFT code (80 atoms): 259 s on 16 vCPUs (AMD EPYC).", "PBEsol states of a free atom in the DFT code (1 atoms): 9 s on 8 vCPUs (AMD EPYC).", "PBEsol points that settle a minimum, and its search for lower states, in the DFT code (81 atoms): 26 s on one H100.", "PBEsol points that settle a saddle, and its search for lower states, in the DFT code (81 atoms): 34 s on one H100.", "RPBE relaxation of a bulk metal in the DFT code (1 atoms): 8 s on 8 vCPUs (AMD EPYC).", "RPBE relaxation of a clean slab, 2 runs (80 atoms): 21 to 274 s each on 16 vCPUs (AMD EPYC).", "RPBE single point of a clean slab, with the search for lower states, in the DFT code (80 atoms): 300 s on 16 vCPUs (AMD EPYC).", "RPBE states of a free atom in the DFT code (1 atoms): 10 s on 8 vCPUs (AMD EPYC).", "RPBE points that settle a minimum, and its search for lower states, in the DFT code (81 atoms): 34 s on one H100.", "RPBE points that settle a saddle, and its search for lower states, in the DFT code (81 atoms): 32 s on one H100."]}